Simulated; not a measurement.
{"step": "CH2CH* → CH2* + CH*", "face": "hexagonal MoSi₂(10-11)", "about": "Part of a network of reactions for the thermal atomic layer deposition of MoSi2 on itself. The slab was cut from the crystal at rev-vdW-DF2's lattice (a = 4.612, c = 6.600 Å), and is 6.8 Å thick, with its lowest 45% of atoms held and Si outermost. In rev-vdW-DF2 it had the lowest surface energy, by only 0.7%, of 24 endings of 6 low-index faces that aren't polar, each in its smallest cell, at chemical potentials midway between those of the film's equilibria with its two neighbouring solids. In rev-vdW-DF2's tests of this slab with Cl, CO and an adatom, a finer k-mesh than the energies' moved an energy of adsorption by up to 0.02 eV (1.5%), a wider cell (where the site was the same) by 0.02 eV (1.3%), and more held layers by 0.03 eV (2.0%), where the percentages are of those energies' mean size. The solid MoSi2 of a cycle's reactions is the usual form, against which this one's static energy is +0.028 eV an atom in rev-vdW-DF2. The film is taken to be this form of the crystal, though it may grow in another, or be amorphous.", "method": "Plane-wave PAW DFT in our DFT code. rev-vdW-DF2 made the structures and vibrations, from starts that learned potentials proposed, and r²SCAN+rVV10, optB88-vdW and RPBE are single points on those structures. optB88-vdW is close kin to rev-vdW-DF2, so their agreement shows little, and RPBE has no dispersion, so it binds large fragments too weakly. A star marks what is adsorbed. Each fragment is alone in its cell on a clean face, where a film that grows is crowded and rough. Energies are electronic, with no zero-point energy unless they say so. The slab is Mo18Si42, with its lowest 27 atoms held, in a cell of 1.07 nm² by 22.5 Å, with a dipole correction. Its k-mesh is 2×2 shifted for structures and 3×3 for energies, which are extrapolated from a Gaussian smearing of 0.2 eV. Each energy had a search for lower electronic states. rev-vdW-DF2's also tested for a magnet, and the other methods have spin only where it found one. Wavenumbers are with the slab held still, so by the reduced mass the stretch of a bond to one of its atoms is too low, by up to about half where that atom is much the lighter. Reactants and products are each at their lowest found, and apart, from runs that aren't among those timed here. Atoms count as bonded within 1.22 times the sum of their covalent radii plus 0.1 Å, and hollows of different stacking aren't told apart.", "search": "The learned potential PET-MAD began 18 scans and 40 guesses with the bonds half made, and refined the lowest, which it also tried at 24 other places. Another learned potential climbed from 32 copies of the lowest tops. DFT tried 1 of the lowest paths, and a lower one may exist. Moves between sites and conformers are taken to be faster than the step. One calculator jumped between all these structures, which is the likely cause of any warning on its trajectory's energy.", "known_errors": ["Against 15 barriers of small molecules on Ru, Rh, Ir and NiAl, derived from measurements (three are those of functionals that match molecular beams, one of them RPBE), the mean absolute error was 0.41 eV (46% of the mean size) in rev-vdW-DF2, 0.50 (55%) in r²SCAN+rVV10, 0.35 (39%) in optB88-vdW and 0.16 (18%) in RPBE. On average rev-vdW-DF2 put the 7 from the gas 0.56 eV (77%) too low, the 5 splittings on the surface 0.29 eV (31%) too low and the 3 recombinations 0.28 eV (22%) too high. In rev-vdW-DF2, 29 differences between them of over 0.2 eV (0.87 on average) were 58% off, and 86% had the right sign. So rev-vdW-DF2 missed our pass mark (0.2 eV and 25%, with differences under 50% off and 85% right in sign). RPBE met it. Trends between faces are barely tested. No measured case had a halogen, a precursor or a large ligand, or was on Mo or a silicide.", "A random 162 steps were searched again on PET-MAD alone, about three times as hard and from another seed. In rev-vdW-DF2 its top was over 0.1 eV lower (about 14% of a typical barrier) in 24, and that much higher in 11. Only 10 of the lower ones were converged saddles that lead to the products, and those were at most 0.5 eV lower.", "As a test of the program alone, VASP made r²SCAN+rVV10 single points on the same structures for 1099 steps of smaller fragments without spin. Its barriers differed from our DFT code's by a mean 0.004 eV (0.6% of their mean size), and by at most 0.03."], "outcome": "The top is a saddle that was converged on DFT's forces, with a negative curvature along its mode. DFT relaxations from its two sides gave the structures before and after it. Those could stop at 0.05 eV/Å, so either may be a shelf and no true minimum.", "top_above_the_reactants_eV": {"rev-vdW-DF2": 1.01, "r²SCAN+rVV10": 1.06, "optB88-vdW": 1.03, "RPBE": 1.01, "range": "0.05 eV, 5% of their mean size (0.05 eV without RPBE)"}, "reaction_energy_eV": {"rev-vdW-DF2": -0.13, "r²SCAN+rVV10": -0.29, "optB88-vdW": -0.1, "RPBE": -0.22, "range": "0.19 eV, 103% of their mean size (0.19 eV without RPBE)", "signs": "agree"}, "rates": {"about": "By transition-state theory, at kT/h over the highest in free energy of the top and the two sides, with no tunnelling, diffusion or count of equivalent paths. Where two fragments meet, a constant is per site, and is to be multiplied by both coverages. The adsorbate's atoms vibrate harmonically on a rigid slab, with imaginary modes and those under 50 cm⁻¹ raised to that, which understates the entropy of what is loosely bound.", "°C": [200, 300, 400], "forward": {"rev-vdW-DF2_zero_point_change_to_the_top_eV": -0.1, "rev-vdW-DF2_prefactor_over_the_top_at_300_°C_per_s": "6.2e+12", "log10_rate_constant_per_s": {"rev-vdW-DF2": [3.0, 4.8, 6.0], "r²SCAN+rVV10": [2.5, 4.3, 5.6], "optB88-vdW": [2.8, 4.6, 5.9], "RPBE": [3.0, 4.7, 6.0], "range": [0.5, 0.5, 0.4], "range_without_RPBE": [0.5, 0.5, 0.4]}}, "backward": {"rev-vdW-DF2_zero_point_change_to_the_top_eV": -0.03, "rev-vdW-DF2_prefactor_over_the_top_at_300_°C_per_s": "8.5e+12", "log10_rate_constant_per_s": {"rev-vdW-DF2": [1.1, 3.2, 4.7], "r²SCAN+rVV10": [-1.2, 1.3, 3.0], "optB88-vdW": [1.2, 3.3, 4.7], "RPBE": [0.0, 2.3, 3.9], "range": [2.4, 2.0, 1.7], "range_without_RPBE": [2.4, 2.0, 1.7]}}}, "in_rev-vdW-DF2": {"apart": {"CH2CH*": "C to 1 Mo and 1 Si; C to 1 Mo", "CH2*": "C to 2 Si", "CH*": "C to 1 Mo and 3 Si"}, "along_the_path": {"before": {"eV_against_the_top_on_the_structures_mesh": -0.55, "parting_C1–C3_Å": 1.43, "bonded": "C to 1 Mo and 1 Si; C to 1 Mo"}, "top": {"eV_against_the_top_on_the_structures_mesh": 0.0, "parting_C1–C3_Å": 2.0, "bonded": "C to 1 Mo and 2 Si; C to 1 Mo and 1 Si"}, "after": {"eV_against_the_top_on_the_structures_mesh": -0.56, "parting_C1–C3_Å": 2.68, "bonded": "C to 1 Mo and 2 Si; C to 1 Mo and 1 Si"}}, "at_the_top": {"bonds_to_the_slab_Å": {"C1–Si(s)": [1.97, 1.98], "C1–Mo(s)": [2.19], "C3–Si(s)": [2.0], "C3–Mo(s)": [2.31]}, "own_bonds_Å": {"C1–H2": 1.09, "C3–H4": 1.1, "C3–H5": 1.1}, "bader_charge_e": -1.86, "bader_charges_e": {"C1": -1.34, "H2": 0.1, "C3": -0.72, "H4": 0.05, "H5": 0.04}, "work_function_eV": {"clean": 5.07, "with_it": 4.55}, "d_band_centre_of_the_bonded_atoms_when_clean_eV": -0.1, "largest_move_of_a_slab_atom_Å": 0.26, "wavenumbers_cm-1": "448i 213 299 438 455 547 667 699 862 981 1009 1324 2956 3043 3051", "structure_Å": "C1 0.00 0.00 0.60; H2 0.19 -0.08 1.67; C3 -1.72 -0.98 0.90; H4 -2.09 -0.27 1.66; H5 -1.26 -1.86 1.37; Mo(s) -1.15 -0.33 -1.24; Si(s) 1.29 -0.97 -0.53; Si(s) 0.01 1.91 0.08; Si(s) -3.39 -1.69 0.04"}}, "run_times": ["a search for a fragment's poses with the learned potential PET-MAD (65 atoms): 129 s on 16 vCPUs (AMD EPYC).", "a search for a step's saddles with the learned potential PET-MAD (65 atoms): 1,048 s on 16 vCPUs (AMD EPYC).", "rev-vdW-DF2 search for a saddle and its ends in our DFT code, with the learned potential PET-MAD choosing the steps (65 atoms): 470 s on 16 vCPUs (AMD EPYC).", "rev-vdW-DF2 relaxation of a slab in our DFT code (60 atoms): 35 s on 16 vCPUs (Intel Xeon).", "rev-vdW-DF2 single point on a slab in our DFT code, with a search for lower electronic states, 3 runs (60 to 65 atoms): 17 to 205 s each on 16 vCPUs (AMD EPYC, Intel Xeon).", "r²SCAN+rVV10 single point on a slab in our DFT code, with a search for lower electronic states, 2 runs (60 to 65 atoms): 61 to 165 s each on 16 vCPUs (AMD EPYC, Intel Xeon).", "optB88-vdW single point on a slab in our DFT code, with a search for lower electronic states, 2 runs (60 to 65 atoms): 47 to 101 s each on 16 vCPUs (Intel Xeon).", "RPBE single point on a slab in our DFT code, with a search for lower electronic states, 2 runs (60 to 65 atoms): 21 to 34 s each on 16 vCPUs (AMD EPYC, Intel Xeon).", "searches for saddles and their ends with a learned potential, and not DFT (65 atoms): 20 s on one shared H100.", "rev-vdW-DF2 force constants of an adsorbate by finite differences in our DFT code (65 atoms): 214 s on 16 vCPUs (AMD EPYC)."]}